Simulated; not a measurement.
{"formula": "MoS2", "space_group": "P-3m1", "property": "Raman spectrum", "method": {"name": "harmonic modes at Γ, from force constants by displacements in r²SCAN+rVV10", "program": "The DFT code, with our own scripts for the modes and their symmetries", "known_error": "In our tests on 8 metals, half of 23 measured Raman lines were met within 2.1%, but three were 13 to 15% off."}, "notes": ["The lines' areas aren't calculated.", "The k-points can move a metal's low modes far: in our tests a denser mesh raised one by half in one metal, and made a large imaginary one real in another."], "caution": "Some of these results are doubtful; see the notes after them.", "structure": {"cell": {"a": 3.219, "c": 5.971}, "sites": [["Mo", "1a", 0, 0, 0], ["S", "2d", "1/3", "2/3", 0.259]], "relaxed_in": "r²SCAN+rVV10", "starting_structure": "a calculated one from the Open Quantum Materials Database"}, "values": {"lines_allowed_by_symmetry": 2, "strongest_line_cm-1": null, "strongest_line_percent_of_area": null, "strongest_line_efficiency_1e-9_per_cm_per_sr": null, "total_efficiency_1e-9_per_cm_per_sr": null, "lines": [{"frequency_cm-1": 268, "symmetry": "Eg", "kinetic_energy_and_motion": "S 100%"}, {"frequency_cm-1": 379, "symmetry": "A1g", "kinetic_energy_and_motion": "S 100%"}], "optical_modes_by_where_symmetry_allows_them": {"Raman": "A1g + Eg", "infrared": "A2u + Eu"}}, "ground_state": {"method": "r²SCAN+rVV10", "program": "dft", "energy_above_hull_meV_per_atom": 293, "magnetic_order": "none"}, "notes_on_the_results": {"notes": ["In r²SCAN+rVV10 the crystal has no gap, so any laser would be in resonance.", "Its harmonic spectrum, by frozen waves, has a mode of 260i cm⁻¹ at M, so the crystal may distort at 0 K, and all of this is for the undistorted structure.", "The remaining notes are on the crystal's structure and ground state.", "The crystal lies 293 meV per atom above another structure of this formula, a measured one (COD 1531960) in space group P6_3/mmc."]}, "run_times": {"this_property": ["r²SCAN+rVV10 finite-difference Γ-point phonons with their ground state (3 atoms, 4,400 k-points): 25 s on 16 vCPUs (AMD EPYC)."]}}